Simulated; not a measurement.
{"formula": "CaZn2P2", "space_group": "P-3m1", "property": "the gap in a hybrid made for molecules, with unscreened exchange at long range", "method": {"name": "a long-range corrected hybrid, starting from the crystal as relaxed in r²SCAN", "program": "dft", "settings": {"hybrid": "LC-wPBE"}, "run_in": "LC-ωPBE", "as_run": ["The DFT code calculated the crystal as relaxed in r²SCAN, with no atom moved, in LC-ωPBE, which has no exact exchange at short range and 100% at long range, on PBE."], "in_general": "CAM-B3LYP (Yanai et al., 2004) and LC-ωPBE (Vydrov and Scuseria, 2006) lack a crystal's screening. Spin–orbit coupling and zero-point motion are left out. Allowing for those, in our tests CAM-B3LYP's gaps were 1 to 3 eV too wide in semiconductors and main-group oxides, and LC-ωPBE's 4 to 5, reaching 5 and 7 with partly filled d shells. CAM-B3LYP was within about 1 eV in alkali halides and alkaline-earth fluorides. The DFT code gives the levels and the moments. Our own scripts find the band edges, taking levels between the k-mesh's points from a like hybrid of shorter range."}, "notes": ["The DFT code calculated the crystal as relaxed in r²SCAN, with no atom moved, in LC-ωPBE, which has no exact exchange at short range and 100% at long range, on PBE."], "values": {"band_gap_by_LC-ωPBE_in_eV": 5.72}, "structure": {"cell": {"a": 4.013, "c": 6.812}, "sites": [["Ca", "1a", 0, 0, 0], ["Zn", "2d", "1/3", "2/3", 0.3668], ["P", "2d", "1/3", "2/3", 0.7367]], "relaxed_in": "r²SCAN", "starting_structure": "a measured one from the Crystallography Open Database"}, "notes_on_the_results": {"notes": ["Band gap (LC-ωPBE): 5.72 eV, indirect, from Γ to M. The least direct gap is 6.27 eV, at Γ. r²SCAN's own gap is 1.12 eV, and its least direct gap is 1.43 eV."]}, "run_times": {"this_calculation": ["LC-ωPBE single point (5 atoms, 196 k-points): 12 s on 16 vCPUs (AMD EPYC).", "The DFT code, double-range-separated hybrid single point with band energies (5 atoms, 196 k-points, bands at 3 k-points): 23 s on 16 vCPUs (AMD EPYC).", "Together these used 9.3 vCPU-minutes."]}}